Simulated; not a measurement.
{"formula": "CoTeO4", "space_group": "P2/m", "property": "lattice thermal conductivity", "of": {"temperature_K": 600}, "method": {"name": "the phonons' Boltzmann equation with three-phonon, four-phonon and isotope scattering but none by spins, and wave-like tunnelling between branches, on forces from r²SCAN+U+rVV10", "program": "The DFT code, phono3py 4.13 and FourPhonon 1.3, with our own scripts for the force constants", "known_error": "In our test of r²SCAN+rVV10 near 300 K on 14 crystals of layers or chains, and none of molecules, it was typically a factor of 1.4 from the measured value, and mostly too high. None of those was a metal or a magnet, or held hydrogen."}, "notes": ["The crystal is taken as perfectly ordered, and any mixing of its elements on one kind of site, as in a solid solution, would usually lower the conductivity, and greatly if their masses differ widely.", "The conductivity is a mean over directions, for the perfect lattice as it is at 0 K, whether or not that survives to this temperature.", "The force constants were fitted to the forces in 118 randomly displaced supercells, with Born charges found by perturbation theory with PBEsol+U, on the crystal as relaxed in that, with a U of 3.32 eV on Co.", "Across weak bonds the value is the least sure: in three layered crystals, other random supercells moved it by 11 to 24%, and the ratio of the best direction to the worst by up to 37%.", "The forces are those of the antiferromagnetic state that was calculated, at 0 K. Heat that the spins carry is left out, and so is their scattering of phonons. That scattering would lower the lattice's part, above all where the spins are disordered. In our test at 300 K, MnF₂, MnO and MnTe, and NiO and Fe₂O₃ with a U, came out at 0.7 to 1.4 times their measured conductivities, but Cr₂O₃ at 3.4 times.", "The strongest bonds set the cubic forces' share, which says little of a loosely held atom.", "The carriers' medians are weighted by the heat that each mode carries, and that of the free path needn't be the product of the other two. These medians follow whichever modes still carry the heat, so more scattering can raise them.", "The carriers' speed along a direction is only its part that way, and the figures that name no direction are of the mean.", "Branches are counted from the lowest at each wavevector.", "The phonons' mesh has 2,057 wavevectors, and a listed mode's share of the heat is that of all its equivalent wavevectors together. The modes nearest Γ also stand for the longer waves that the mesh misses, so their shares, and those of the lowest frequencies, depend on the mesh.", "Tunnelling between branches is in the conductivity, and is left out of the shares of the heat and of the medians.", "An element's sites are numbered in the order in which the structure lists them.", "The heat capacity and the diffusivity too are the vibrations' alone.", "Wavevectors q are in the reciprocal axes of the conventional cell.", "The values leave out spin–orbit coupling.", "The remaining notes are on the crystal's structure and ground state.", "In our tests on oxides, the gap in r²SCAN with a U missed measured ones by 0.5 eV on average, and was about as often too wide as too narrow.", "r²SCAN+U+rVV10 can choose the wrong magnetic order, or give one to a crystal that really has none."], "caution": "The crystal's structure or ground state is in some doubt; see the notes after the results.", "values": {"conductivity_W_per_m_K": 6.7, "conductivity_by_axis_W_per_m_K": {"a": 2.0, "b": 13, "c": 5.5}, "principal_conductivities_W_per_m_K": [1.3, 5.5, 13], "isotopically_pure_conductivity_W_per_m_K": 6.7, "conductivity_in_100_nm_grains_W_per_m_K": 5.2, "conductivity_by_axis_within_one_100_nm_grain_W_per_m_K": {"a": 1.6, "b": 10, "c": 4.4}, "frequency_below_which_heat_is_carried_in_100_nm_grains_cm-1": {"50%": 103, "90%": 348}, "percent_of_heat_by_the_lowest_three_branches_in_100_nm_grains": 63, "lattice_thermal_diffusivity_mm2_per_s": 2.1, "isochoric_heat_capacity_MJ_per_m3_K": 3.17, "heat_carriers": {"median_free_path_nm": 15, "median_speed_km_per_s": 3.8, "median_lifetime_ps": 3.7, "percent_of_heat_capacity_that_carries_half_the_heat": 1.9}, "heat_carriers_along_the_best_direction": {"median_speed_km_per_s": 4.1, "median_lifetime_ps": 3.3, "percent_of_heat_capacity_that_carries_half_the_heat": 1.1}, "heat_carriers_along_the_worst_direction": {"median_speed_km_per_s": 1.3, "median_lifetime_ps": 10, "percent_of_heat_capacity_that_carries_half_the_heat": 0.34}, "frequency_below_which_heat_is_carried_cm-1": {"50%": 80, "90%": 276}, "percent_of_heat_by_frequency_cm-1": {"0 to 50": 23, "50 to 100": 35, "100 to 150": 17, "150 to 200": 10, "200 to 250": 5, "250 to 300": 2, "300 to 350": 2, "350 to 400": 2, "400 to 450": 2, "over 450": 4}, "percent_of_heat_by_branch": {"1": 16, "2": 19, "3": 35, "4": 15, "5": 4, "6": 2, "7 to 18": 10}, "modes_that_carry_the_most_heat": [{"branch": 3, "at": "q = (1/11, 1/17, 0)", "equivalent_wavevectors": 4, "frequency_cm-1": 52, "speed_km_per_s": 7.2, "lifetime_ps": 28, "percent_of_heat": 4.3}, {"branch": 3, "at": "q = (0, 1/17, 0)", "equivalent_wavevectors": 2, "frequency_cm-1": 49, "speed_km_per_s": 7.6, "lifetime_ps": 38, "percent_of_heat": 3.9}, {"branch": 2, "at": "q = (0, 0, 1/11)", "equivalent_wavevectors": 2, "frequency_cm-1": 22, "speed_km_per_s": 4.0, "lifetime_ps": 52, "percent_of_heat": 1.3}, {"branch": 3, "at": "q = (2/11, 1/17, 0)", "equivalent_wavevectors": 4, "frequency_cm-1": 58, "speed_km_per_s": 6.3, "lifetime_ps": 14, "percent_of_heat": 1.2}, {"branch": 2, "at": "q = (1/11, 1/17, 0)", "equivalent_wavevectors": 4, "frequency_cm-1": 30, "speed_km_per_s": 4.0, "lifetime_ps": 25, "percent_of_heat": 1.2}, {"branch": 3, "at": "q = (1/11, 1/17, −1/11)", "equivalent_wavevectors": 4, "frequency_cm-1": 62, "speed_km_per_s": 7.1, "lifetime_ps": 8.1, "percent_of_heat": 1.2}, {"branch": 3, "at": "q = (0, 1/17, 1/11)", "equivalent_wavevectors": 4, "frequency_cm-1": 60, "speed_km_per_s": 7.1, "lifetime_ps": 8.2, "percent_of_heat": 1.2}, {"branch": 2, "at": "q = (0, 1/17, 0)", "equivalent_wavevectors": 2, "frequency_cm-1": 27, "speed_km_per_s": 4.2, "lifetime_ps": 37, "percent_of_heat": 1.2}], "heat_capacity_weighted_anharmonic_linewidth_percent_of_frequency": 4.0, "cubic_forces_at_classical_thermal_displacements_percent_of_harmonic": 19, "four_phonon_percent_of_heat_carrying_phonons_scattering": 12, "tunnelling_percent_of_conductivity": 6}, "structure": {"cell": {"a": 4.703, "b": 3.059, "c": 5.464, "beta": 113.61}, "sites": [["Co", "1a", 0, 0, 0], ["Te", "1f", 0, 0.5, 0.5], ["O", "2m", 0.2501, 0, 0.7181], ["O", "2n", 0.197, 0.5, 0.2611]], "relaxed_in": "r²SCAN+U+rVV10 (U = 2.3 eV on Co)", "starting_structure": "a calculated one from the Alexandria database"}, "ground_state": {"method": "r²SCAN+U+rVV10", "program": "dft", "energy_above_hull_meV_per_atom": 154, "magnetic_order": "antiferromagnetic"}, "notes_on_the_results": {"notes": ["The direction of the lowest principal value lies along the normal to b and c.", "The conductivity would be 15% higher without four-phonon scattering, and 4% lower in the relaxation-time approximation.", "Our own correction for the longest sound waves, which phono3py's mesh samples poorly, gives 8% of the conductivity.", "The grains' walls are taken to scatter every phonon. The conductivity in grains includes 0.38 W/(m K) of tunnelling, which was calculated again with the walls' scattering added to the modes' widths. The values by axis within one grain include tunnelling.", "Tunnelling isn't calculated again for the mean values without four-phonon scattering and with one isotope of each element, but is held at 0.38 W/(m K).", "By the fitted force constants, the lowest optical mode at Γ is 111 cm⁻¹, moving the atoms mostly along a, with 68% of its kinetic energy on Co and 25% on Te; and the lowest mode of the waves that double the cell, at q = (1/2, 0, 0), is 47 cm⁻¹, moving the atoms mostly along c, with 51% of its kinetic energy on Te, 25% on Co and 24% on O (12% on O2 and 12% on O1). A mode can be low because its atoms are heavy, so these shares needn't show which atom is held most loosely.", "A separate calculation of its harmonic spectrum, by frozen waves, found no imaginary mode at its own wavevectors.", "The remaining notes are on the crystal's structure and ground state.", "The crystal lies 154 meV per atom above another structure of this formula, one from the Materials Project in space group P2_1/c."]}, "run_times": {"this_property": ["Drawing of randomly displaced supercells: 2 s on 4 vCPUs (AMD EPYC).", "r²SCAN+U+rVV10 single point, 122 runs (spin-polarised): from 13 s (48 atoms, 12 k-points) to 94 s (60 atoms, 18 k-points) on 16 vCPUs, summing to 86 min.", "PBEsol+U single point, 5 runs (12 atoms, spin-polarised): from 8 s (70 k-points) to 34 s (256 k-points) on 4 vCPUs (Intel Xeon), summing to 70 s.", "PBEsol+U search for the lowest filling of the orbitals, 2 runs (12 atoms, 18 k-points, spin-polarised, light settings): 7 to 14 s each on 4 vCPUs (Intel Xeon).", "PBEsol+U relaxation, 3 runs (12 atoms, spin-polarised): from 8 s (120 k-points, 2 steps) to 34 s (120 k-points, 12 steps) on 16 vCPUs (Intel Xeon), summing to 63 s.", "PBEsol+U single point with band energies (12 atoms, 252 k-points, bands at 226 k-points, spin-polarised): 35 s on 16 vCPUs (Intel Xeon).", "PBEsol+U single point with band energies (12 atoms, 252 k-points, bands at 5 k-points, spin-polarised): 27 s on 4 vCPUs (Intel Xeon).", "PBEsol+U DFPT permittivity and Born charges with their ground state (12 atoms, 144 k-points, further k-points of its own for the field's response, spin-polarised): 2.4 min on 16 vCPUs (Intel Xeon).", "phono3py and FourPhonon, phonon Boltzmann transport with three-phonon scattering and randomly sampled four-phonon processes, after a fit of force constants to given forces (6 atoms, 2,057 three-phonon q-points): 6.3 min on 16 vCPUs (AMD EPYC).", "Together these used 26 vCPU-hours."]}}